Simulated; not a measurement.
{"formula": "CsAg3ZrSe4", "space_group": "P-43m", "property": "electric field gradients and quadrupole couplings", "method": {"name": "r²SCAN+rVV10", "program": "dft", "known_error": "In our tests on 74 crystals, 83 quadrupole couplings of various elements lay typically 10% from the measured ones, and within 25% four times in five, though small ones can be far off."}, "notes": ["The gradients are for atoms at rest. Vzz is the tensor's principal value of largest size.", "The remaining notes are on the crystal's structure and ground state.", "r²SCAN+rVV10 puts Cu's and Ag's filled d levels too high, so such a compound's gap is typically 0.6 to 1.1 eV too narrow, and can close."], "values": {"sites": {"Cs": {"Vzz_1e21_V_per_m2": 0.0}, "Ag": {"Vzz_1e21_V_per_m2": -3.89, "asymmetry": 0.0, "Vzz_axis": "along ⟨100⟩"}, "Zr": {"Vzz_1e21_V_per_m2": 0.0}, "Se": {"Vzz_1e21_V_per_m2": -14.0, "asymmetry": 0.0}}}, "structure": {"cell": {"a": 6.627}, "sites": [["Cs", "1a", 0, 0, 0], ["Ag", "3c", 0, 0.5, 0.5], ["Zr", "1b", 0.5, 0.5, 0.5], ["Se", "4e", 0.2813, 0.2813, 0.2813]], "relaxed_in": "r²SCAN+rVV10", "starting_structure": "a calculated one from the Open Quantum Materials Database"}, "ground_state": {"method": "r²SCAN+rVV10", "program": "dft", "energy_above_hull_meV_per_atom": 134, "magnetic_order": "none"}, "notes_on_the_results": {"notes": ["Among the atoms of Ag, Vzz lies along 3 different directions.", "By Löwdin's projections, Ag's d orbitals hold 9.89 electrons, and dxy + dx²−y² − (dxz + dyz)/2 − dz² is +0.02, with z along the axis of Vzz. These counts move charge from anions to cations, so they compare only between sites with like neighbours, and to about 0.03 electron. A positive imbalance makes Vzz more positive, but uneven p orbitals, which aren't counted, often outweigh it."]}, "run_times": {"this_property": ["r²SCAN+rVV10 single point with electric field gradients (9 atoms, 128 k-points): 36 s on 4 vCPUs (Intel Xeon).", "r²SCAN+rVV10 single point (9 atoms, 128 k-points): 19 s on 4 vCPUs (Intel Xeon).", "Together these used 3.7 vCPU-minutes."]}}